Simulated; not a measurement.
{"material": "amorphous Si₂N₂O", "defect": "interstitial Fe", "method": "These results are calculated by density functional theory, in the hybrid HSE06 unless a key names another functional. The film is modelled by 6 periodic cells, with no surface, which were chosen from 32 for a low energy, a wide gap and few dangling bonds. First the learned potential PET-MAD-S 1.6 quenched 1 from the melt at about 60 K/ps, with springs to keep hot anions from pairing; learned NEP potentials quenched 5 from the melt at about 4 K/ps and a chosen density, with springs against gas molecules, and the learned PET-MAD-S 1.6 annealed those. r²SCAN then aged each by keeping whichever of over 100 local disturbances lowered it, and r²SCAN+rVV10 relaxed it to zero stress. Plain r²SCAN then relaxed its atoms once more. Each site is a random hollow of a cell. The film only relaxes about the defect, and isn't melted or annealed with it, so an impurity that was there during growth may be bonded otherwise. The search can move the defect by a bond or more, and to another place at each charge. Our plane-wave PAW DFT code relaxed each charge at fixed volume and spin, first in r²SCAN (500 eV) from distorted starts and from the neighbouring charges' structures, and then in HSE06 (450 eV) from the best of those, at the k-point (¼, ¼, ¼), with Γ too for the band edges. Spin–orbit coupling and zero-point motion are left out. Charged cells have Kumagai and Oba's correction, and vertical levels that of Gake et al., both in our own code, with the film's dielectric constants from perturbation theory in r²SCAN, at Γ in one to three of its cells.", "known_error": "In our tests, mostly on vacancies, H and main-group guests in oxides and nitrides, a site's thermodynamic level in HSE06 moved by 0.05 eV in VASP at the same structures (root mean square), by 0.2 in a cell four times as large, and by 0.2 with 60% more starts, which moved a mean of six sites by 0.1. Most hardly moved, and a few by 1 eV or more. Those starts moved HSE06's vertical levels by 0.4 eV, and formation energies in both HSE06 and r²SCAN by 0.2, apart from two sites in Si₃N₄. Where we compared them, HSE06's gaps of such cells lay from about 1.5 eV under measured ones (SiO₂ and AlN) to about 1 over (Nb₂O₅), so whether a level near an edge is in a real film's gap isn't settled.", "check_against_measurements": "We found no measured level of an identified defect in an amorphous nitride. In HSE06, eleven vertical levels in amorphous oxides were 0.9 eV from measured absorption, photoemission and detrapping energies (root mean square), which misses our bar of 0.6, though an absorption also has the attraction that these leave out. The error in a change was 1.2 eV, against 2.1 for predicting none. HSE06's thermodynamic levels in two silicate glasses failed against redox potentials in melts: under 80% of pairs were in order, and changes were worse than predicting none. A melt compensates each charge and these cells don't, and the errors follow the defect's charge, by about 1 eV for each unit.", "definitions": "A level is the Fermi level at which two relaxed charges are equal in energy, whatever barrier lies between them. A vertical level keeps the atoms of its first charge, and has no attraction between electron and hole. Each method's edges are its own highest filled and lowest empty levels of the same cell with nothing added. They can be tail states, and they and the film's own traps can lie on the miscoordinated atoms that a fast quench leaves. U is the level at which a charge gains an electron less that at which it loses one. It is given only at sites where every carrier is on or beside the defect, and the spin on the Fe changes in both steps with no bond between anions made or broken, so its mean needn't be the difference of the mean levels. A carrier counts as spread if under about half of it lies in a sphere of 15 atoms' volume. So small a cell can't hold a shallow, hydrogen-like state. A state with no unpaired electron is spin-restricted. Each method has its own state of each charge, which is the lowest that it found, except that one with a spread carrier has to be 0.7 eV lower to count, and one with a carrier trapped elsewhere 0.5 eV. Charges that weren't tried can be lower, as the film itself can trap further carriers. A bond is any contact within 0.45 Å of the covalent radii's sum that no third atom bridges at over 80°. Formation energies have the Fermi level at the method's own valence edge, and exchange atoms with bcc Fe. They leave out what the glass itself gained, where undoing the defect shows a gain. If the Fe held all the change, its formal valence would be the charge.", "charges_tried": ["+2", "+1", "0"], "charges_left_out_as_too_large_for_the_cell": ["+4", "+3"], "sites": 6, "levels": [{"charges": "+2/+1", "above_valence_edge_in_hse06_ev": {"mean": 1.62, "standard_deviation": 0.44, "sites": 6}, "below_conduction_edge_in_hse06_ev": {"mean": 3.06, "standard_deviation": 0.66, "sites": 6}, "above_valence_edge_by_site_in_hse06_ev": [0.86, 1.39, 1.78, 1.84, 1.75, 2.1], "above_valence_edge_in_r2scan_ev": {"mean": 0.77, "standard_deviation": 0.47, "sites": 6}}, {"charges": "+1/0", "above_valence_edge_in_hse06_ev": {"mean": 2.43, "standard_deviation": 0.48, "sites": 6}, "below_conduction_edge_in_hse06_ev": {"mean": 2.25, "standard_deviation": 0.37, "sites": 6}, "above_valence_edge_by_site_in_hse06_ev": [2.51, 2.53, 1.69, 3.18, 2.46, 2.22], "above_valence_edge_in_r2scan_ev": {"mean": 1.75, "standard_deviation": 0.47, "sites": 6}}, {"charges": "+2/0", "above_valence_edge_in_hse06_ev": {"mean": 2.03, "standard_deviation": 0.3, "sites": 6}, "below_conduction_edge_in_hse06_ev": {"mean": 2.66, "standard_deviation": 0.41, "sites": 6}, "above_valence_edge_by_site_in_hse06_ev": [1.68, 1.96, 1.74, 2.51, 2.11, 2.16], "above_valence_edge_in_r2scan_ev": {"mean": 1.26, "standard_deviation": 0.35, "sites": 6}}], "vertical_levels": [{"from_charge": "+2", "to_charge": "+1", "above_valence_edge_in_hse06_ev": {"mean": 2.74, "standard_deviation": 0.31, "sites": 6}, "below_conduction_edge_in_hse06_ev": {"mean": 1.95, "standard_deviation": 0.55, "sites": 6}, "above_valence_edge_by_site_in_hse06_ev": [2.29, 3.04, 2.82, 2.63, 2.54, 3.11]}, {"from_charge": "+1", "to_charge": "+2", "above_valence_edge_in_hse06_ev": {"mean": 0.28, "standard_deviation": 0.61, "sites": 6}, "below_conduction_edge_in_hse06_ev": {"mean": 4.4, "standard_deviation": 0.74, "sites": 6}, "above_valence_edge_by_site_in_hse06_ev": [-0.37, -0.19, 0.43, 1.05, 0.92, -0.16], "notes_on_hse06": ["At 3 of the 6 sites it lies within the valence band."]}, {"from_charge": "+1", "to_charge": "0", "above_valence_edge_in_hse06_ev": {"mean": 3.68, "standard_deviation": 0.17, "sites": 4}, "below_conduction_edge_in_hse06_ev": {"mean": 0.97, "standard_deviation": 0.53, "sites": 4}, "above_valence_edge_by_site_in_hse06_ev": [3.48, 3.74, 3.87, null, null, 3.65], "notes_on_hse06": ["At 2 of the 6 sites there is no value, as a carrier lay away from the defect, the orbital nearest the gap wasn't the defect's, the changed state wasn't found on it, or a calculation failed. The mean leaves such sites out."]}, {"from_charge": "0", "to_charge": "+1", "above_valence_edge_in_hse06_ev": {"mean": 0.76, "standard_deviation": 0.46, "sites": 6}, "below_conduction_edge_in_hse06_ev": {"mean": 3.92, "standard_deviation": 0.32, "sites": 6}, "above_valence_edge_by_site_in_hse06_ev": [1.2, 1.17, 0.2, 1.14, 0.49, 0.36]}], "u_by_charge_in_hse06_ev": {"+1": {"mean": 0.81, "standard_deviation": 0.69, "sites": 6}}, "states_in_hse06": [{"charge": "+2", "sites_by_where_its_carriers_lie": {"on or beside the defect": 6}, "sites_where_it_is_the_lowest_of_the_charges_tried_somewhere_in_the_gap": 6, "sites_by_unpaired_electrons": {"4": 5, "2": 1}, "sites_by_element_with_most_spin": {"Fe": 6}, "spin_on_the_added_Fe_where_the_state_has_unpaired_electrons": {"mean": 3.4, "standard_deviation": 0.71, "sites": 6}, "bonds_of_the_added_Fe": {"N": {"mean_number": 2.8, "mean_length_angstrom": 2.1}, "O": {"mean_number": 1.3, "mean_length_angstrom": 2.23}, "Si": {"mean_number": 0.2, "mean_length_angstrom": 2.88}}, "formation_energy_in_r2scan_ev": {"mean": 0.2, "standard_deviation": 0.39, "sites": 6}}, {"charge": "+1", "sites_by_where_its_carriers_lie": {"on or beside the defect": 6}, "sites_where_it_is_the_lowest_of_the_charges_tried_somewhere_in_the_gap": 5, "sites_by_unpaired_electrons": {"3": 6}, "sites_by_element_with_most_spin": {"Fe": 6}, "spin_on_the_added_Fe_where_the_state_has_unpaired_electrons": {"mean": 3.03, "standard_deviation": 0.11, "sites": 6}, "bonds_of_the_added_Fe": {"N": {"mean_number": 2.0, "mean_length_angstrom": 2.11}, "O": {"mean_number": 1.2, "mean_length_angstrom": 2.2}, "Si": {"mean_number": 0.7, "mean_length_angstrom": 2.41}}, "formation_energy_in_r2scan_ev": {"mean": 0.97, "standard_deviation": 0.26, "sites": 6}}, {"charge": "0", "sites_by_where_its_carriers_lie": {"on or beside the defect": 6}, "sites_where_it_is_the_lowest_of_the_charges_tried_somewhere_in_the_gap": 6, "sites_by_unpaired_electrons": {"4": 5, "2": 1}, "sites_by_element_with_most_spin": {"Fe": 6}, "spin_on_the_added_Fe_where_the_state_has_unpaired_electrons": {"mean": 3.42, "standard_deviation": 0.41, "sites": 6}, "bonds_of_the_added_Fe": {"N": {"mean_number": 2.5, "mean_length_angstrom": 2.17}, "Si": {"mean_number": 1.3, "mean_length_angstrom": 2.43}, "O": {"mean_number": 0.7, "mean_length_angstrom": 2.19}}, "formation_energy_in_r2scan_ev": {"mean": 2.72, "standard_deviation": 0.64, "sites": 6}}], "film": {"cells": 6, "atoms_in_a_cell": {"N": 44, "O": 22, "Si": 44}, "atoms_of_all_its_cells_by_number_of_bonds_in_r2scan": {"N": {"2": 3, "3": 257, "4": 4}, "O": {"2": 128, "3": 4}, "Si": {"4": 259, "5": 5}}, "density_in_r2scan_rvv10_g_per_cm3": 2.84, "static_dielectric_constant_in_r2scan": 6.31, "electronic_dielectric_constant_in_r2scan": 3.33, "gap_in_hse06_ev": 4.68, "gap_in_r2scan_ev": 3.73, "cells_found_to_trap_one_hole_stably_with_nothing_added_in_hse06": "6 of 6", "level_of_that_hole_above_valence_edge_in_hse06_ev": {"mean": 0.44, "standard_deviation": 0.3, "sites": 6}, "cells_found_to_trap_one_electron_stably_with_nothing_added_in_hse06": "6 of 6", "level_of_that_electron_above_valence_edge_in_hse06_ev": {"mean": 3.75, "standard_deviation": 0.5, "sites": 6}}, "run_times": ["a batch of r²SCAN relaxations in our DFT code, 96 runs (110 to 111 atoms): 11 to 831 s each on 16 vCPUs (AMD EPYC, Intel Xeon).", "a batch of r²SCAN single points in our DFT code, 6 runs (110 atoms): 8 to 13 s each on 16 vCPUs (AMD EPYC).", "a batch of HSE06 relaxations in our DFT code, 31 runs (110 to 111 atoms): 44 to 994 s each on 16 vCPUs (AMD EPYC, Intel Xeon).", "a batch of HSE06 single points in our DFT code, 12 runs (110 to 111 atoms): 23 to 958 s each on 16 vCPUs (AMD EPYC)."]}